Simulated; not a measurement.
{"formula": "Ag4P2S7", "space_group": "C2/c", "property": "shifts of the vibrations at Γ with pressure", "method": {"name": "harmonic modes at Γ, from force constants by perturbation theory in r²SCAN, in cells with 2% less and more volume, with the shape and atoms relaxed", "program": "The DFT code, with our own scripts for the modes and their slopes", "known_error": "In our tests on 14 insulators without moments, half of 62 measured slopes, all under 10 cm⁻¹ per GPa, were met within 0.4, and nine in ten within 1.1."}, "notes": ["A Grüneisen parameter is −d ln ν/d ln V, and a slope is that times the frequency over the bulk modulus, both at zero pressure and 0 K.", "Under 50 cm⁻¹ neither a Grüneisen parameter nor a slope counts as a value, since a small error in the forces can change them much.", "In our tests, two codes' Grüneisen parameters differed by up to 0.15 for lines above 170 cm⁻¹, and mostly by up to 0.4 for those from 90 to 150, and none under 90 was compared. For a line near 90 cm⁻¹ that pressure softens fast, they were −5.9 and −4.4.", "Polar modes are taken at their transverse frequencies.", "The cell's angles change too, so the axes' changes needn't add up to the volume's.", "The remaining notes are on the crystal's structure and ground state.", "r²SCAN puts Cu's and Ag's filled d levels too high, so such a compound's gap is typically 0.6 to 1.1 eV too narrow, and can close."], "values": {"highest_mode_slope_cm-1_per_GPa": 4.2, "highest_mode_gruneisen_parameter": 0.25, "least_gruneisen_parameter_of_modes_from_50_cm-1": -0.1, "modes": [{"frequency_cm-1": 24, "symmetry": "Bg", "allowed_in": "Raman", "gruneisen_parameter": null, "slope_cm-1_per_GPa": null, "kinetic_energy_and_motion": "Ag 72%, S 22%"}, {"frequency_cm-1": 25, "symmetry": "Bu", "allowed_in": "infrared", "gruneisen_parameter": null, "slope_cm-1_per_GPa": null, "kinetic_energy_and_motion": "Ag 86%"}, {"frequency_cm-1": 27, "symmetry": "Ag", "allowed_in": "Raman", "gruneisen_parameter": null, "slope_cm-1_per_GPa": null, "kinetic_energy_and_motion": "Ag 75%, S 20%"}, {"frequency_cm-1": 31, "symmetry": "Au", "allowed_in": "infrared", "gruneisen_parameter": null, "slope_cm-1_per_GPa": null, "kinetic_energy_and_motion": "Ag 94%"}, {"frequency_cm-1": 34, "symmetry": "Ag", "allowed_in": "Raman", "gruneisen_parameter": null, "slope_cm-1_per_GPa": null, "kinetic_energy_and_motion": "Ag 91%"}, {"frequency_cm-1": 38, "symmetry": "Bg", "allowed_in": "Raman", "gruneisen_parameter": null, "slope_cm-1_per_GPa": null, "kinetic_energy_and_motion": "Ag 93%"}, {"frequency_cm-1": 38, "symmetry": "Au", "allowed_in": "infrared", "gruneisen_parameter": null, "slope_cm-1_per_GPa": null, "kinetic_energy_and_motion": "Ag 84%"}, {"frequency_cm-1": 41, "symmetry": "Bg", "allowed_in": "Raman", "gruneisen_parameter": null, "slope_cm-1_per_GPa": null, "kinetic_energy_and_motion": "Ag 68%, S 28%"}, {"frequency_cm-1": 43, "symmetry": "Ag", "allowed_in": "Raman", "gruneisen_parameter": null, "slope_cm-1_per_GPa": null, "kinetic_energy_and_motion": "Ag 94%"}, {"frequency_cm-1": 47, "symmetry": "Bu", "allowed_in": "infrared", "gruneisen_parameter": null, "slope_cm-1_per_GPa": null, "kinetic_energy_and_motion": "Ag 73%, S 23%"}, {"frequency_cm-1": 48, "symmetry": "Au", "allowed_in": "infrared", "gruneisen_parameter": null, "slope_cm-1_per_GPa": null, "kinetic_energy_and_motion": "Ag 82%, S 15%"}, {"frequency_cm-1": 50, "symmetry": "Ag", "allowed_in": "Raman", "gruneisen_parameter": null, "slope_cm-1_per_GPa": null, "kinetic_energy_and_motion": "Ag 77%, S 20%"}, {"frequency_cm-1": 50, "symmetry": "Bg", "allowed_in": "Raman", "gruneisen_parameter": null, "slope_cm-1_per_GPa": null, "kinetic_energy_and_motion": "Ag 90%"}, {"frequency_cm-1": 52, "symmetry": "Bu", "allowed_in": "infrared", "gruneisen_parameter": 1.1, "slope_cm-1_per_GPa": 1.8, "kinetic_energy_and_motion": "Ag 88%"}, {"frequency_cm-1": 53, "symmetry": "Bg", "allowed_in": "Raman", "gruneisen_parameter": 0.8, "slope_cm-1_per_GPa": 1.2, "kinetic_energy_and_motion": "Ag 87%"}, {"frequency_cm-1": 56, "symmetry": "Au", "allowed_in": "infrared", "gruneisen_parameter": 1.3, "slope_cm-1_per_GPa": 2.2, "kinetic_energy_and_motion": "Ag 88%"}, {"frequency_cm-1": 59, "symmetry": "Ag", "allowed_in": "Raman", "gruneisen_parameter": 0.6, "slope_cm-1_per_GPa": 1.1, "kinetic_energy_and_motion": "Ag 80%, S 16%"}, {"frequency_cm-1": 62, "symmetry": "Bu", "allowed_in": "infrared", "gruneisen_parameter": 2.1, "slope_cm-1_per_GPa": 4.0, "kinetic_energy_and_motion": "Ag 91%"}, {"frequency_cm-1": 64, "symmetry": "Ag", "allowed_in": "Raman", "gruneisen_parameter": 1.6, "slope_cm-1_per_GPa": 3.1, "kinetic_energy_and_motion": "Ag 90%"}, {"frequency_cm-1": 67, "symmetry": "Bg", "allowed_in": "Raman", "gruneisen_parameter": 1.7, "slope_cm-1_per_GPa": 3.5, "kinetic_energy_and_motion": "Ag 90%"}, {"frequency_cm-1": 73, "symmetry": "Au", "allowed_in": "infrared", "gruneisen_parameter": 1.0, "slope_cm-1_per_GPa": 2.1, "kinetic_energy_and_motion": "Ag 85%"}, {"frequency_cm-1": 107, "symmetry": "Bu", "allowed_in": "infrared", "gruneisen_parameter": 1.5, "slope_cm-1_per_GPa": 4.8, "kinetic_energy_and_motion": "S 50%, Ag 38%"}, {"frequency_cm-1": 111, "symmetry": "Bu", "allowed_in": "infrared", "gruneisen_parameter": 0.1, "slope_cm-1_per_GPa": 0.4, "kinetic_energy_and_motion": "Ag 44%, S 39%, P 17%"}, {"frequency_cm-1": 114, "symmetry": "Bg", "allowed_in": "Raman", "gruneisen_parameter": 1.3, "slope_cm-1_per_GPa": 4.4, "kinetic_energy_and_motion": "S 53%, P 24%, Ag 23%; shifts P₂S₇ groups"}, {"frequency_cm-1": 114, "symmetry": "Au", "allowed_in": "infrared", "gruneisen_parameter": 1.8, "slope_cm-1_per_GPa": 6.0, "kinetic_energy_and_motion": "S 54%, Ag 35%; stretches Ag–S"}, {"frequency_cm-1": 121, "symmetry": "Au", "allowed_in": "infrared", "gruneisen_parameter": 1.3, "slope_cm-1_per_GPa": 4.9, "kinetic_energy_and_motion": "S 53%, Ag 32%, P 15%; stretches Ag–S"}, {"frequency_cm-1": 122, "symmetry": "Ag", "allowed_in": "Raman", "gruneisen_parameter": 1.6, "slope_cm-1_per_GPa": 6.1, "kinetic_energy_and_motion": "S 59%, Ag 27%; stretches Ag–S"}, {"frequency_cm-1": 123, "symmetry": "Bg", "allowed_in": "Raman", "gruneisen_parameter": 0.8, "slope_cm-1_per_GPa": 3.0, "kinetic_energy_and_motion": "S 64%, P 20%, Ag 16%; shifts P₂S₇ groups"}, {"frequency_cm-1": 126, "symmetry": "Ag", "allowed_in": "Raman", "gruneisen_parameter": 1.6, "slope_cm-1_per_GPa": 6.0, "kinetic_energy_and_motion": "S 60%, Ag 23%, P 16%; stretches Ag–S"}, {"frequency_cm-1": 133, "symmetry": "Bu", "allowed_in": "infrared", "gruneisen_parameter": 1.6, "slope_cm-1_per_GPa": 6.6, "kinetic_energy_and_motion": "S 61%, Ag 25%; stretches Ag–S"}, {"frequency_cm-1": 139, "symmetry": "Bg", "allowed_in": "Raman", "gruneisen_parameter": 1.7, "slope_cm-1_per_GPa": 7.0, "kinetic_energy_and_motion": "S 64%, Ag 25%; turns P₂S₇ groups"}, {"frequency_cm-1": 154, "symmetry": "Bg", "allowed_in": "Raman", "gruneisen_parameter": 1.4, "slope_cm-1_per_GPa": 6.3, "kinetic_energy_and_motion": "S 86%; bends P₂S₇ groups"}, {"frequency_cm-1": 157, "symmetry": "Bu", "allowed_in": "infrared", "gruneisen_parameter": 1.4, "slope_cm-1_per_GPa": 6.6, "kinetic_energy_and_motion": "S 82%; bends P₂S₇ groups"}, {"frequency_cm-1": 162, "symmetry": "Ag", "allowed_in": "Raman", "gruneisen_parameter": 0.7, "slope_cm-1_per_GPa": 3.6, "kinetic_energy_and_motion": "S 84%; bends P₂S₇ groups"}, {"frequency_cm-1": 164, "symmetry": "Au", "allowed_in": "infrared", "gruneisen_parameter": -0.1, "slope_cm-1_per_GPa": -0.3, "kinetic_energy_and_motion": "S 80%, Ag 15%; bends P₂S₇ groups"}, {"frequency_cm-1": 175, "symmetry": "Ag", "allowed_in": "Raman", "gruneisen_parameter": 1.43, "slope_cm-1_per_GPa": 7.5, "kinetic_energy_and_motion": "S 89%; bends P₂S₇ groups"}, {"frequency_cm-1": 177, "symmetry": "Bg", "allowed_in": "Raman", "gruneisen_parameter": 1.1, "slope_cm-1_per_GPa": 5.9, "kinetic_energy_and_motion": "S 87%; stretches Ag–S"}, {"frequency_cm-1": 181, "symmetry": "Bu", "allowed_in": "infrared", "gruneisen_parameter": 0.76, "slope_cm-1_per_GPa": 4.1, "kinetic_energy_and_motion": "S 97%; turns P₂S₇ groups"}, {"frequency_cm-1": 181, "symmetry": "Au", "allowed_in": "infrared", "gruneisen_parameter": 1.25, "slope_cm-1_per_GPa": 6.8, "kinetic_energy_and_motion": "S 91%; bends P₂S₇ groups"}, {"frequency_cm-1": 187, "symmetry": "Au", "allowed_in": "infrared", "gruneisen_parameter": 0.79, "slope_cm-1_per_GPa": 4.5, "kinetic_energy_and_motion": "S 83%; bends P₂S₇ groups"}, {"frequency_cm-1": 190, "symmetry": "Bg", "allowed_in": "Raman", "gruneisen_parameter": 0.7, "slope_cm-1_per_GPa": 4.0, "kinetic_energy_and_motion": "S 85%; bends P₂S₇ groups"}, {"frequency_cm-1": 195, "symmetry": "Bu", "allowed_in": "infrared", "gruneisen_parameter": 0.76, "slope_cm-1_per_GPa": 4.5, "kinetic_energy_and_motion": "S 86%; bends P₂S₇ groups"}, {"frequency_cm-1": 196, "symmetry": "Ag", "allowed_in": "Raman", "gruneisen_parameter": 0.73, "slope_cm-1_per_GPa": 4.3, "kinetic_energy_and_motion": "S 80%, P 17%; bends P₂S₇ groups"}, {"frequency_cm-1": 205, "symmetry": "Ag", "allowed_in": "Raman", "gruneisen_parameter": 0.42, "slope_cm-1_per_GPa": 2.6, "kinetic_energy_and_motion": "S 81%; bends P₂S₇ groups"}, {"frequency_cm-1": 207, "symmetry": "Au", "allowed_in": "infrared", "gruneisen_parameter": 0.8, "slope_cm-1_per_GPa": 5.0, "kinetic_energy_and_motion": "S 83%; bends P₂S₇ groups"}, {"frequency_cm-1": 238, "symmetry": "Au", "allowed_in": "infrared", "gruneisen_parameter": 0.67, "slope_cm-1_per_GPa": 4.8, "kinetic_energy_and_motion": "S 94%; bends P₂S₇ groups"}, {"frequency_cm-1": 238, "symmetry": "Ag", "allowed_in": "Raman", "gruneisen_parameter": 0.7, "slope_cm-1_per_GPa": 5.0, "kinetic_energy_and_motion": "S 93%; bends P₂S₇ groups"}, {"frequency_cm-1": 240, "symmetry": "Bu", "allowed_in": "infrared", "gruneisen_parameter": 0.33, "slope_cm-1_per_GPa": 2.4, "kinetic_energy_and_motion": "S 95%; bends P₂S₇ groups"}, {"frequency_cm-1": 245, "symmetry": "Bg", "allowed_in": "Raman", "gruneisen_parameter": 0.31, "slope_cm-1_per_GPa": 2.3, "kinetic_energy_and_motion": "S 96%; bends P₂S₇ groups"}, {"frequency_cm-1": 249, "symmetry": "Bg", "allowed_in": "Raman", "gruneisen_parameter": 0.44, "slope_cm-1_per_GPa": 3.3, "kinetic_energy_and_motion": "S 85%; bends P₂S₇ groups"}, {"frequency_cm-1": 251, "symmetry": "Bu", "allowed_in": "infrared", "gruneisen_parameter": 0.43, "slope_cm-1_per_GPa": 3.2, "kinetic_energy_and_motion": "S 83%; bends P₂S₇ groups"}, {"frequency_cm-1": 260, "symmetry": "Bu", "allowed_in": "infrared", "gruneisen_parameter": 0.33, "slope_cm-1_per_GPa": 2.6, "kinetic_energy_and_motion": "S 83%; bends P₂S₇ groups"}, {"frequency_cm-1": 266, "symmetry": "Bg", "allowed_in": "Raman", "gruneisen_parameter": 0.22, "slope_cm-1_per_GPa": 1.8, "kinetic_energy_and_motion": "S 83%; bends P₂S₇ groups"}, {"frequency_cm-1": 279, "symmetry": "Ag", "allowed_in": "Raman", "gruneisen_parameter": 0.45, "slope_cm-1_per_GPa": 3.8, "kinetic_energy_and_motion": "S 86%; bends P₂S₇ groups"}, {"frequency_cm-1": 280, "symmetry": "Au", "allowed_in": "infrared", "gruneisen_parameter": 0.5, "slope_cm-1_per_GPa": 4.2, "kinetic_energy_and_motion": "S 86%; bends P₂S₇ groups"}, {"frequency_cm-1": 285, "symmetry": "Bu", "allowed_in": "infrared", "gruneisen_parameter": 0.47, "slope_cm-1_per_GPa": 4.1, "kinetic_energy_and_motion": "S 83%; bends P₂S₇ groups"}, {"frequency_cm-1": 288, "symmetry": "Au", "allowed_in": "infrared", "gruneisen_parameter": 0.01, "slope_cm-1_per_GPa": 0.1, "kinetic_energy_and_motion": "S 77%, P 21%; bends P₂S₇ groups"}, {"frequency_cm-1": 289, "symmetry": "Bg", "allowed_in": "Raman", "gruneisen_parameter": 0.46, "slope_cm-1_per_GPa": 4.0, "kinetic_energy_and_motion": "S 84%; bends P₂S₇ groups"}, {"frequency_cm-1": 295, "symmetry": "Ag", "allowed_in": "Raman", "gruneisen_parameter": 0.1, "slope_cm-1_per_GPa": 0.9, "kinetic_energy_and_motion": "S 78%, P 21%; bends P₂S₇ groups"}, {"frequency_cm-1": 382, "symmetry": "Au", "allowed_in": "infrared", "gruneisen_parameter": 0.4, "slope_cm-1_per_GPa": 4.6, "kinetic_energy_and_motion": "S 95%; stretches P–S symmetrically"}, {"frequency_cm-1": 384, "symmetry": "Ag", "allowed_in": "Raman", "gruneisen_parameter": 0.42, "slope_cm-1_per_GPa": 4.9, "kinetic_energy_and_motion": "S 94%; stretches P–S symmetrically"}, {"frequency_cm-1": 397, "symmetry": "Bu", "allowed_in": "infrared", "gruneisen_parameter": 0.25, "slope_cm-1_per_GPa": 3.0, "kinetic_energy_and_motion": "S 94%; stretches P–S"}, {"frequency_cm-1": 400, "symmetry": "Bg", "allowed_in": "Raman", "gruneisen_parameter": 0.3, "slope_cm-1_per_GPa": 3.6, "kinetic_energy_and_motion": "S 94%; stretches P–S"}, {"frequency_cm-1": 433, "symmetry": "Bu", "allowed_in": "infrared", "gruneisen_parameter": 0.34, "slope_cm-1_per_GPa": 4.4, "kinetic_energy_and_motion": "S 54%, P 46%; stretches P–S"}, {"frequency_cm-1": 444, "symmetry": "Bg", "allowed_in": "Raman", "gruneisen_parameter": 0.35, "slope_cm-1_per_GPa": 4.7, "kinetic_energy_and_motion": "S 51%, P 49%; stretches P–S"}, {"frequency_cm-1": 497, "symmetry": "Au", "allowed_in": "infrared", "gruneisen_parameter": 0.34, "slope_cm-1_per_GPa": 5.1, "kinetic_energy_and_motion": "P 59%, S 41%; stretches P–S"}, {"frequency_cm-1": 497, "symmetry": "Ag", "allowed_in": "Raman", "gruneisen_parameter": 0.32, "slope_cm-1_per_GPa": 4.7, "kinetic_energy_and_motion": "P 59%, S 41%; stretches P–S"}, {"frequency_cm-1": 526, "symmetry": "Bu", "allowed_in": "infrared", "gruneisen_parameter": 0.34, "slope_cm-1_per_GPa": 5.4, "kinetic_energy_and_motion": "P 60%, S 40%; stretches P–S antisymmetrically"}, {"frequency_cm-1": 534, "symmetry": "Bg", "allowed_in": "Raman", "gruneisen_parameter": 0.29, "slope_cm-1_per_GPa": 4.6, "kinetic_energy_and_motion": "P 58%, S 42%; stretches P–S antisymmetrically"}, {"frequency_cm-1": 535, "symmetry": "Ag", "allowed_in": "Raman", "gruneisen_parameter": 0.32, "slope_cm-1_per_GPa": 5.1, "kinetic_energy_and_motion": "P 59%, S 41%; stretches P–S antisymmetrically"}, {"frequency_cm-1": 536, "symmetry": "Au", "allowed_in": "infrared", "gruneisen_parameter": 0.32, "slope_cm-1_per_GPa": 5.2, "kinetic_energy_and_motion": "P 60%, S 40%; stretches P–S antisymmetrically"}, {"frequency_cm-1": 558, "symmetry": "Bg", "allowed_in": "Raman", "gruneisen_parameter": 0.36, "slope_cm-1_per_GPa": 6.1, "kinetic_energy_and_motion": "P 61%, S 39%; stretches P–S antisymmetrically"}, {"frequency_cm-1": 561, "symmetry": "Bu", "allowed_in": "infrared", "gruneisen_parameter": 0.26, "slope_cm-1_per_GPa": 4.4, "kinetic_energy_and_motion": "P 62%, S 38%; stretches P–S antisymmetrically"}, {"frequency_cm-1": 566, "symmetry": "Ag", "allowed_in": "Raman", "gruneisen_parameter": 0.33, "slope_cm-1_per_GPa": 5.7, "kinetic_energy_and_motion": "P 64%, S 36%; stretches P–S antisymmetrically"}, {"frequency_cm-1": 571, "symmetry": "Au", "allowed_in": "infrared", "gruneisen_parameter": 0.25, "slope_cm-1_per_GPa": 4.2, "kinetic_energy_and_motion": "P 65%, S 34%; stretches P–S antisymmetrically"}], "bulk_modulus_GPa": 33, "percent_change_of_axes_for_1_percent_of_volume": {"a": 0.23, "b": 0.35, "c": 0.29}}, "structure": {"cell": {"a": 10.881, "b": 6.547, "c": 16.333, "beta": 106.73}, "sites": [["Ag", "8f", 0.0394, 0.2153, 0.0538], ["Ag", "8f", 0.2421, 0.2084, 0.662], ["P", "8f", 0.1088, 0.1779, 0.8567], ["S", "4e", 0, -0.0024, 0.25], ["S", "8f", 0.0047, 0.3654, 0.5993], ["S", "8f", 0.1731, 0.064, 0.4359], ["S", "8f", 0.2439, 0.1786, 0.1766]], "relaxed_in": "r²SCAN", "starting_structure": "a measured one from the Crystallography Open Database"}, "ground_state": {"method": "r²SCAN", "program": "dft", "energy_above_hull_meV_per_atom": 0, "magnetic_order": "none"}, "notes_on_the_results": {"notes": ["A separate calculation of its harmonic spectrum, by frozen waves, found no imaginary mode at its own wavevectors."]}, "run_times": {"this_property": ["r²SCAN relaxation in a fixed cell, 9 runs (26 atoms, 72 k-points): from 18 s (1 step) to 71 s (7 steps) on 16 vCPUs (AMD EPYC), summing to 6.3 min.", "r²SCAN DFPT Γ-point phonons with their ground state, 3 runs (26 atoms, 32 k-points): 62 s to 1.9 min each on 16 vCPUs, summing to 4.0 min.", "Together these used 2.8 vCPU-hours."]}}